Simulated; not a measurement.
{"guest": "Rh", "face": "TiN(100)", "about": "Rh in place of N, from the face inwards. That bears on whether it gathers at the face of a growing film of TiN, or is buried in it.", "method": "Plane-wave PAW DFT in VASP 6.6.1, with its usual datasets at 450 eV. rev-vdW-DF2 made the structures, from the proposals of the learned potential PET-MAD. RPBE, BEEF-vdW and r²SCAN+rVV10 are single points on those, with all lengths scaled to each one's own lattice. The face is an ideal one, in a small cell with no other defect, and energies are electronic unless they say otherwise. The slab is Ti48N48, 10.6 Å thick with its lowest 32 atoms held, in a cell of 0.72 nm² by 24.1 Å. Its k-mesh is 3×3 for structures and 4×4 shifted for energies, which are extrapolated from a Gaussian smearing of 0.2 eV, and have a dipole correction. The slab's runs have no spin, and each state was tested for a magnet from one start in rev-vdW-DF2. Against rev-vdW-DF2's, lengths are +1.1% in RPBE, +0.6% in BEEF-vdW, +0.0% in r²SCAN+rVV10. The guest is counted from solid Rh, and the atom that it replaces from NH3 less 3/2 H2, in the gas, which needn't be in equilibrium with this compound.", "search": "One N atom was replaced in each of 3 of its planes. At each site, PET-MAD relaxed 32 starts up to 1.5 Å off the site, and DFT the lowest one or two that stayed within 2.4 Å of it and left the other atoms on theirs. Any structure in which whole planes of the film had slid was set aside, even if lower, since these values are for the unfaulted film. The guest may be lower between the atoms, on top of the face, or where a neighbour has filled the site, none of which is sought here, and nor is any barrier.", "known_errors": ["Our check against measurements, mostly quoted ones, had only lone atoms in pure metals, with no halogen and only two on a lattice site. It added the interstitials' zero-point energies. For the deepest H's energy against the enthalpy of solution in the bulk, in 14 cases (H), rev-vdW-DF2 was off by a mean 0.11 eV (24% of their mean size), and by 21% in the changes between them, which met our mark. The first figure is 42% in RPBE, 52% in BEEF-vdW and 23% in r²SCAN+rVV10. For the face's state against the deepest, beside the enthalpy of segregation, in 15 cases (C, S, Si and H), rev-vdW-DF2 was off by a mean 0.29 eV (23% of their mean size), and by 56% in the changes between them, which missed our mark. The first figure is 25% in RPBE, 25% in BEEF-vdW and 30% in r²SCAN+rVV10. Those on a lattice site were off by 0.70 eV (50%) and 0.75 eV (79%), against measurements that we had marked beforehand as weak.", "In random samples, the differences between a case's states and tops moved by a mean 0.01 eV (1% of their mean size) and at most 0.10 eV, in 174 cases, with two more k-points each way in rev-vdW-DF2. Lone atoms' formation energies then moved by a mean 0.01 eV (1% of their mean size) and at most 0.14 eV, in 171 cases. The Bader charges' grid wasn't tested.", "Our DFT code, a second code with its own datasets, differed on the energies between states and tops by a mean 0.02 eV (1% of their mean size) and at most 0.14 eV, in 122 cases, and in r²SCAN+rVV10 by a mean 0.02 eV (1% of their mean size) and at most 0.15 eV, in 122 cases. It didn't repeat the formation energies.", "On lattice sites, a larger slab moved those differences in rev-vdW-DF2 by a mean 0.11 eV (13% of their mean size) and at most 0.53 eV, in 18 cases, and the formation energies by a mean 0.09 eV (5% of their mean size) and at most 0.59 eV, in 20 cases.", "Between the atoms, a larger slab moved those differences in rev-vdW-DF2 by a mean 0.08 eV (4% of their mean size) and at most 0.37 eV, in 9 cases, and the formation energies by a mean 0.05 eV (4% of their mean size) and at most 0.20 eV, in 9 cases.", "With three times the starts, on the same potential, 1 of 119 states and 1 of 15 tops were new or over 0.05 eV lower."], "sites": [{"site_under_the_outermost_atoms_Å": 0.0, "the_guest_lies": "beside or over the vacancy, rather than in it", "formation_energy_eV": {"rev-vdW-DF2": 2.34, "RPBE": 1.51, "BEEF-vdW": 1.86, "r²SCAN+rVV10": 2.42, "range": "0.91 eV, 45% of their mean size", "signs": "agree"}, "energy_over_that_at_4.3_Å_eV": {"rev-vdW-DF2": -3.93, "RPBE": -3.89, "BEEF-vdW": -4.02, "r²SCAN+rVV10": -3.97, "range": "0.13 eV, 3% of their mean size", "signs": "agree"}, "in_rev-vdW-DF2": {"move_off_the_site_Å": 1.11, "height_over_the_clean_face's_outermost_atoms_Å": 1.11, "nearest_neighbours_Å": {"Ti": [2.54, 2.54, 2.54, 2.54]}, "bader_charge_e": -1.15, "largest_move_of_a_film_atom_Å": 0.12, "it_and_its_neighbours_Å": "Rh 0.00 0.00 1.11; Ti 0.00 2.22 -0.12; Ti 2.22 0.00 -0.12; Ti -2.22 0.00 -0.12; Ti 0.00 -2.22 -0.12"}}, {"site_under_the_outermost_atoms_Å": 2.1, "the_guest_lies": "in the site", "formation_energy_eV": {"rev-vdW-DF2": 5.97, "RPBE": 5.14, "BEEF-vdW": 5.55, "r²SCAN+rVV10": 6.08, "range": "0.94 eV, 17% of their mean size", "signs": "agree"}, "energy_over_that_at_4.3_Å_eV": {"signs": "agree"}, "in_rev-vdW-DF2": {"move_off_the_site_Å": 0.77, "height_over_the_clean_face's_outermost_atoms_Å": -1.37, "nearest_neighbours_Å": {"Ti": [2.17, 2.4, 2.4, 2.4, 2.4, 2.96]}, "bader_charge_e": -1.08, "largest_move_of_a_film_atom_Å": 0.97, "it_and_its_neighbours_Å": "Rh 0.00 0.00 -1.37; Ti -0.02 0.00 0.80; Ti 2.23 0.00 -2.24; Ti -0.01 2.24 -2.24; Ti -0.01 -2.24 -2.24; Ti -2.24 0.00 -2.24; Ti 0.00 0.00 -4.33"}}, {"site_under_the_outermost_atoms_Å": 4.3, "the_guest_lies": "in the site", "formation_energy_eV": {"rev-vdW-DF2": 6.27, "RPBE": 5.41, "BEEF-vdW": 5.88, "r²SCAN+rVV10": 6.39, "range": "0.98 eV, 16% of their mean size", "signs": "agree"}, "in_rev-vdW-DF2": {"move_off_the_site_Å": 0.11, "height_over_the_clean_face's_outermost_atoms_Å": -4.18, "nearest_neighbours_Å": {"Ti": [2.3, 2.3, 2.3, 2.3, 2.34, 2.37]}, "bader_charge_e": -1.17, "largest_move_of_a_film_atom_Å": 0.38, "it_and_its_neighbours_Å": "Rh 0.00 0.00 -4.18; Ti 0.00 -2.30 -4.21; Ti 0.00 2.30 -4.21; Ti -2.30 0.00 -4.21; Ti 2.30 0.00 -4.21; Ti 0.00 0.00 -6.53; Ti 0.00 0.00 -1.82"}}], "run_times": ["rev-vdW-DF2 single points on a crystal at several volumes in VASP, 2 runs (1 to 2 atoms): 361 to 486 s each on 16 vCPUs (AMD EPYC).", "RPBE single points on a crystal at several volumes in VASP, 2 runs (1 to 2 atoms): 28 to 38 s each on 16 vCPUs (AMD EPYC, Intel Xeon).", "BEEF-vdW single points on a crystal at several volumes in VASP, 2 runs (1 to 2 atoms): 242 to 399 s each on 16 vCPUs (AMD EPYC, Intel Xeon).", "r²SCAN+rVV10 single points on a crystal at several volumes in VASP, 2 runs (1 to 2 atoms): 82 to 128 s each on 16 vCPUs (AMD EPYC).", "a search with the learned potential PET-MAD, 4 runs (96 atoms): 50 to 83 s each on 16 vCPUs (AMD EPYC, Intel Xeon).", "rev-vdW-DF2 relaxation of a slab in VASP, with the learned potential PET-MAD choosing the steps, 5 runs (96 atoms): 1,748 to 4,215 s each on 16 vCPUs (AMD EPYC, Intel Xeon).", "rev-vdW-DF2 single point on a slab in VASP, with Bader's charges by critic2, 4 runs (96 atoms): 1,274 to 1,556 s each on 16 vCPUs (AMD EPYC).", "RPBE, BEEF-vdW and r²SCAN+rVV10 single points on a slab in VASP, 4 runs (96 atoms): 3,309 to 6,830 s each on 16 vCPUs (AMD EPYC).", "rev-vdW-DF2 test for spin in VASP, 4 runs (96 atoms): 15,832 to 23,990 s each on 16 vCPUs (AMD EPYC, Intel Xeon).", "rev-vdW-DF2 relaxation of a molecule, and its single points in four functionals, in VASP, 2 runs (2 to 4 atoms): 132 to 197 s each on 16 vCPUs (AMD EPYC, Intel Xeon)."]}